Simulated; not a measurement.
{"formula": "Pt5Zn4Al", "space_group": "P4/mmm", "property": "relaxed structure and formation energy", "method": {"name": "r²SCAN", "program": "our DFT code", "known_error": "On alloys and other crystals with few anions or none in our tests, it missed measured formation enthalpies by 0.05 eV per atom and volumes by 1.5% on average. Its competing phases and elements may have used any of our builds. Put on one zero, their energies agreed within 0.13 meV per atom in nine of ten, but about one magnetic run in fifty ended in another state."}, "notes": ["A learned potential took the relaxation's first steps, and DFT finished it. No distortion of lower symmetry was looked for, except any that an order of spins or orbitals brings, so the crystal may be unstable against one.", "The values with spin–orbit coupling rest on a further run, with no atom moved. All the others leave it out. In our tests on six compounds, our DFT code and VASP differed by 0.01 eV per atom on average in the coupling's effect on the formation energy.", "The hull is built from a list of measured and predicted phases of these elements, in the same method. Most of those were relaxed by a learned potential and then loosely by DFT, which in a few left the potential's cell as it was.", "In our tests the cohesive energies of 22 transition metals missed by 0.4 eV per atom on average, and a compound carries its elements' errors in proportion.", "The states at the Fermi level are averaged over about 0.1 eV.", "A label such as Pt1 counts that element's sites, in the structure's order.", "The formation energy is relative to fcc Pt, hcp Zn and fcc Al.", "Our list of phases has no other structure of this formula, so none was compared."], "values": {"formation_energy_eV_per_atom": -0.728, "energy_above_hull_meV_per_atom": 8, "cohesive_energy_eV_per_atom": 4.52, "band_gap_eV": 0.0, "states_at_fermi_level_per_eV_per_atom": 0.21, "unenhanced_sommerfeld_coefficient_mJ_per_K2_per_mol_of_atoms": 0.49, "density_g_per_cm3": 14.79, "volume_Å3_per_atom": 14.19, "magnetic_order": "none", "formation_energy_with_spin_orbit_eV_per_atom": -0.696, "band_gap_with_spin_orbit_eV": 0.0, "states_at_fermi_level_with_spin_orbit_per_eV_per_atom": 0.21, "dimensions_of_bonding": 3, "is_polar": false, "nearest_neighbours_Å": {"Pt–Al": 2.62, "Pt–Zn": 2.65}, "neighbours": {"Pt1": "8 Zn at 2.66 Å and 4 Pt at 2.85 Å [cuboctahedron]", "Pt2": "8 Zn (4 at 2.65 and 4 at 2.67 Å) and 4 Pt at 2.85 Å [cuboctahedron]", "Pt3": "4 Al at 2.62 Å, 4 Zn at 2.74 Å and 4 Pt at 2.85 Å [cuboctahedron]", "Zn1": "8 Pt (4 at 2.66 and 4 at 2.67 Å) and 4 Zn at 2.85 Å [cuboctahedron]", "Zn2": "8 Pt (4 at 2.65 and 4 at 2.74 Å) and 4 Zn at 2.85 Å [cuboctahedron]", "Al": "8 Pt at 2.62 Å and 4 Al at 2.85 Å [cuboctahedron]"}, "shortest_distances_of_other_pairs_Å": {"Zn–Al": 3.54}, "lowest_mixture_of_other_formulas": [{"formula": "Pt6Zn5Al", "space_group": "Immm", "share_of_atoms": 0.96, "formation_energy_eV_per_atom": -0.721, "structure_is_from": "Alexandria"}, {"formula": "PtAl", "space_group": "P2_13", "share_of_atoms": 0.04, "formation_energy_eV_per_atom": -1.11, "structure_is_from": "the Materials Project"}], "energy_above_that_mixture_meV_per_atom": 8}, "structure": {"cell": {"a": 2.847, "c": 17.51}, "sites": [["Pt", "1a", 0, 0, 0], ["Pt", "2g", 0, 0, 0.1996], ["Pt", "2g", 0, 0, 0.4046], ["Zn", "2h", 0.5, 0.5, 0.0995], ["Zn", "2h", 0.5, 0.5, 0.298], ["Al", "1d", 0.5, 0.5, 0.5]], "relaxed_in": "r²SCAN", "before_relaxation": {"source": "a calculated one from the Alexandria database", "space_group": "P4/mmm", "cell": {"a": 2.87, "c": 17.784}, "sites": [["Pt", "1a", 0, 0, 0], ["Pt", "2g", 0, 0, 0.2002], ["Pt", "2g", 0, 0, 0.4058], ["Zn", "2h", 0.5, 0.5, 0.0998], ["Zn", "2h", 0.5, 0.5, 0.299], ["Al", "1d", 0.5, 0.5, 0.5]]}}, "notes_on_the_results": {"notes": ["The relaxed crystal is itself among the listed phases, one from Alexandria.", "No lower state came from starting with parallel spins."]}, "run_times": {"relaxation_and_ground_state": ["The learned potential PET-MAD, first guess at the structure, which DFT may not use (10 atoms): 16 s on 4 vCPUs (AMD EPYC).", "Our DFT code, r²SCAN single point, 5 runs (10 atoms): from 9 s (242 k-points, light settings) to 16 s (242 k-points, spin-polarised, light settings) on 4 vCPUs (AMD EPYC), summing to 66 s.", "Our DFT code, r²SCAN relaxation, 2 runs (10 atoms): 7 s (576 k-points, 7 steps) and 10 s (324 k-points, 6 steps) on 16 vCPUs (AMD EPYC).", "Our DFT code, r²SCAN single point with band energies (10 atoms, 392 k-points, bands at 175 k-points): 11 s on 16 vCPUs (AMD EPYC).", "Our DFT code, r²SCAN single point with density of states (10 atoms, 162 k-points, 1,296-point k-mesh for the density of states): 20 s on 4 vCPUs (AMD EPYC).", "Our DFT code, r²SCAN+SOC single point with density of states (10 atoms, 162 k-points, 1,296-point k-mesh for the density of states): 18 s on 16 vCPUs (AMD EPYC).", "Together these used 19 vCPU-minutes."]}}